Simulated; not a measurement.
{"formula": "UCu4Ag", "space_group": "F-43m", "property": "magnetic ground state among collinear orders", "method": {"name": "r²SCAN", "program": "dft", "known_error": "On compounds of Ce, Yb and the actinides in our tests, it told rightly whether a magnet has a net moment or is an antiferromagnet in 29 of 41, and gave moments to 30 of 43 that have no magnetic order."}, "notes": ["The moments are spins alone, and a site's is that within a sphere whose radius is about 0.4 of its atom's shortest bond.", "The values with spin–orbit coupling rest on a further run, with no atom moved and the spins started along c. All the others leave it out.", "A partly filled 5f shell has several states in r²SCAN, and a calculation can end in one that is up to 0.1 eV per atom above the lowest, with another gap and another ranking of the magnetic orders. In our tests, r²SCAN's volumes for metals with moments on uranium ran from 4% too small to 7% too large.", "The moments on uranium are the spins alone, without the orbital moment, which opposes the spin and is usually as large or larger. The real moments on uranium, and their order, may be quite different, and in many such metals they vanish.", "The fillings of the 5f orbitals in these states weren't compared, so some of the difference between them may not be a coupling of the spins.", "DFT can miss strong correlation in the 5f bands of uranium, so the real states at the Fermi level may be quite different.", "r²SCAN can give a metal moments that are too large, or that the real one lacks, and can choose the wrong order."], "caution": "Some of these results are doubtful; see the notes after them.", "values": {"magnetic_order": "antiferromagnetic", "kind_of_order_is_decided_in_this_method": true, "net_moment_μB_per_formula_unit": 0.0, "site_moments_μB": {"U": [2.3, -2.3]}, "with_spin_orbit": {"sizes_of_spin_moments_μB": {"U": 2.09}}, "without_it_on_the_same_k_points": {"sizes_of_spin_moments_μB": {"U": 2.31}}, "list_of_orders": [{"order": "the ground state's order (spins opposed in 2/3 of the U–U pairs at 5.05 Å and 1/3 at 7.14 Å)", "energy_meV_per_magnetic_atom": -50}, {"order": "spins opposed in half of the U–U pairs at 5.05 Å and all at 7.14 Å", "energy_meV_per_magnetic_atom": -45}, {"order": "spins opposed in 2/3 of the U–U pairs at 5.05 Å and none at 7.14 Å", "energy_meV_per_magnetic_atom": -40}, {"order": "parallel spins", "energy_meV_per_magnetic_atom": 0}]}, "structure": {"cell": {"a": 7.143}, "sites": [["U", "4a", 0, 0, 0], ["Cu", "16e", 0.6237, 0.6237, 0.6237], ["Ag", "4c", 0.25, 0.25, 0.25]], "relaxed_in": "r²SCAN", "starting_structure": "a calculated one from the Materials Project"}, "ground_state": {"method": "r²SCAN", "program": "dft", "energy_above_hull_meV_per_atom": 0}, "notes_on_the_results": {"notes": ["By their coarse meshes of k-points, the list's energies can be several meV off.", "Spins are opposed in 2/3 of the U–U pairs at 5.05 Å and in 1/3 at 7.14 Å.", "This is the lowest state found from five collinear starts. The list's distances and energies, per U, are from rougher runs with fewer k-points, on the structure relaxed from parallel spins. With the full k-points, and relaxed only where that promised a gain, this state lies 56 meV per U below parallel spins. Relaxing this order promised next to no gain, so its structure is the one to which the parallel start relaxed. The list leaves out the state without moments, which lies at +914."]}}